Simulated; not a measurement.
{"formula": "BaSrZn4", "space_group": "Immm", "property": "optical response and colour of a metal", "method": {"name": "r²SCAN", "program": "dft", "known_error": "In our tests on 21 metals, its reflectance near 633 nm missed the measured one by 4 percentage points in the median, but by 19 to 28 in copper, TiN and AuAl₂, and in an earlier test by 38 in VN."}, "notes": ["The spectrum is that of independent particles, without local fields or spin–orbit coupling. The free electrons' damping isn't calculated, but taken as 0.1 eV. The transitions between bands are smeared by 0.1 eV, and their lifetimes, which would smooth peaks and dips, are left out.", "A reflectance is a flat surface's at normal incidence, and the colour is that of its mirror reflection in daylight. They and ε are means over polarisations. The film is free-standing and has that mean ε, and the sunlight is AM1.5G. The sphere is far smaller than the wavelength, and a value for a range is a mean over photon energy.", "The lowest plasmon is taken as the first energy at which ε₁ rises through zero with an ε₂ under 2, or under 5 if that zero is sharp. The strongest peak of energy loss can lie far higher. Over 8 eV ε₁ often grazes zero, so the plasmon can be many eV wide, and another zero could have counted. Its energy hasn't been tested against measurement."], "values": {"unscreened_plasma_energy_of_free_electrons_eV": 4.39, "least_unscreened_plasma_energy_over_polarisations_eV": 3.51, "polarisation_of_plasmon_and_onset": "along a", "lowest_plasmon_eV": 9.97, "interband_onset_eV": null, "reflectance_percent": {"450 nm": 53, "550 nm": 67, "633 nm": 68, "650 nm": 69}, "permittivity_at_633_nm": {"ε1": -11, "ε2": 7.9}, "interband_ε2": {"0.5 eV": 78, "0.75 eV": 40, "1 eV": 31, "1.25 eV": 22, "1.5 eV": 15, "2 eV": 7.4, "3 eV": 4.3, "5 eV": 3.5}, "plasmonic_quality_−ε1/ε2_at_633_nm": 1.4, "colour_CIELAB": {"L*": 85, "a*": -5, "b*": 11, "C*": 12}, "sunlight_absorbed_by_an_opaque_piece_percent": 30, "daylight_through_a_10_nm_film_percent": 49, "width_of_hyperbolic_range_eV": 0.0, "absorption_of_a_small_sphere_in_water_um2_per_um3": {"400 to 700 nm": 40, "700 to 1350 nm": 5.5}, "mean_interband_ε2_from_800_to_2500_nm": 34}, "structure": {"cell": {"a": 4.556, "b": 7.831, "c": 8.962}, "sites": [["Ba", "2a", 0, 0, 0], ["Sr", "2c", 0.5, 0.5, 0], ["Zn", "8l", 0, 0.334, 0.2449]], "relaxed_in": "r²SCAN", "starting_structure": "a calculated one from the Alexandria database"}, "ground_state": {"method": "r²SCAN", "program": "dft", "energy_above_hull_meV_per_atom": 18, "magnetic_order": "none"}, "notes_on_the_results": {"notes": ["The free electrons' plasma energy is 4.39 eV (5.1 along a, 4.4 along b and 3.5 along c). The plasmon is given for light polarised along a, where the crystal conducts best. With the transitions between bands, the lowest plasmon lies at 9.97 eV, where that polarisation's ε₁ rises through zero and ε₂, with the free electrons' part, is 0.58.", "Up to 8 eV, the mean ε₂ of the transitions between bands has a local peak of 5.3 at 3.6 eV. For light polarised along a, the ε₂ of the transitions between bands is already over 1 at 0.3 eV, the lowest energy that is looked at, so no onset is given. A clear window, in which it stays under 1 just above the plasmon, is looked for only where the plasmon lies under 5 eV.", "At 633 nm, by axis, ε is −15 + 8.6i along a, −16 + 9.5i along b and −2.7 + 5.7i along c. Depending on the polarisation, it reflects 78% along a, 79% along b and 46% along c, a contrast of 33 points.", "Between 0.5 and 5 eV, a small sphere of it in water absorbs with its most prominent peak at 2.79 eV, where its cross-section for each volume is 74 μm² per μm³ and ε is −3.5 + 3.1i for the polarisation that absorbs most. By 5 eV that cross-section has risen further, to 103. The sphere's plasmon needs ε₁ near −3.5 and a small ε₂.", "From 4.04 eV to 5.50 eV, ε₁ is negative for one polarisation and positive for another, and that is the widest of several such stretches. But to count as hyperbolic it has to be larger in size than ε₂ in both, and no such range is 0.05 eV wide. Within that stretch it comes nearest at 4.56 eV, where ε is −2.2 + 3.7i along a, −2.3 + 3.3i along b and 1.5 + 3.9i along c."]}, "run_times": {"this_property": ["r²SCAN single point with independent-particle optics (6 atoms, 360 k-points, 90 bands, k·p interpolation between the k-points): 77 s on 4 vCPUs (AMD EPYC)."]}}